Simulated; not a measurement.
{"formula": "LaCeZn2As2O2", "space_group": "P4mm", "property": "band gap", "method": {"name": "HSE06, without phonons or spin–orbit coupling", "program": "dft", "known_error": "We have no test on such magnets, and in our tests on 44 magnetic insulators of 3d metals HSE06 missed the measured gap by 0.7 eV on average."}, "notes": ["The remaining notes are on the crystal's structure and ground state.", "r²SCAN leaves the 4f electron of trivalent Ce at the Fermi level, which can make an insulator a metal. A partly filled 4f shell has several states in r²SCAN, and a calculation can end in one that is up to 0.1 eV per atom above the lowest.", "r²SCAN can give a metal moments that are too large, or that the real one lacks, and can choose the wrong order."], "caution": "The crystal's structure or ground state is in some doubt; see the notes after the results.", "values": {"band_gap_eV": 1.32, "gap_type": "direct", "valence_top_at": "Γ", "conduction_bottom_at": "Γ", "least_direct_gap_eV": 1.32}, "structure": {"cell": {"a": 4.066, "c": 9.058}, "sites": [["La", "1a", 0, 0, 0], ["Ce", "1b", 0.5, 0.5, 0.2678], ["Zn", "2c", 0.5, 0, 0.6338], ["As", "1a", 0, 0, 0.4641], ["As", "1b", 0.5, 0.5, 0.8056], ["O", "2c", 0.5, 0, 0.1385]], "relaxed_in": "r²SCAN", "starting_structure": "a calculated one from the Open Quantum Materials Database"}, "ground_state": {"method": "r²SCAN", "program": "dft", "energy_above_hull_meV_per_atom": 10, "band_gap_eV": 0.0, "magnetic_order": "ferromagnetic", "kind_of_order_is_decided_in_this_method": false}, "notes_on_the_results": {"notes": ["Both edges belong to the majority spin.", "The structure was relaxed as a metal's, since r²SCAN leaves it no gap.", "The remaining notes are on the crystal's structure and ground state.", "The magnetic order is undecided, since the lowest states are too close to rank with confidence.", "The ground state's bands, in r²SCAN, touch or overlap only slightly, and that functional can close a real gap."]}, "run_times": {"this_property": ["HSE06 single point with band energies (8 atoms, 147 k-points, bands at 9 k-points, spin-polarised): 5.8 min on 16 vCPUs (Intel Xeon)."]}}